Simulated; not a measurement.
{"defect": "Al in place of Hf", "place": "10.6 Å from the electrode's outer plane at interface 2, in the monoclinic HfO₂", "stack": "monoclinic HfO₂(010) between Mo(110) electrodes with 5.6 more O per nm²", "series": ["Al in place of the oxide's cation, in a stack of monoclinic HfO₂(010) between Mo(110) electrodes with 5.6 more O per nm², by its depth", "Impurities in place of the oxide's cation in the middle of the oxide, in a stack of monoclinic HfO₂(010) between Mo(110) electrodes with 5.6 more O per nm², by the element", "Al in place of the oxide's cation in the middle of the oxide, for monoclinic HfO₂ between electrodes, by the electrode"], "model": "The clean cell has 255 atoms and an area of 107 Å², with sides of 10.6 and 10.2 Å. It repeats the electrode and the oxide with no vacuum, so it's a shorted capacitor with two interfaces, whose outer planes of metal are 21.5 Å apart. The electrode is 5 atomic planes of bcc Mo(110). It's strained by +2.5% and −1.0% in the plane, to fit the oxide, which has r²SCAN's lattice. The oxide has 6 O atoms beyond its formula for each interface. From interface 1 to 2, its planes of 8 cations have 14, 16, 16, 16, 16, 16, 16 and 14 O atoms before, between and after them. The learned potential PET-MAD annealed its faces from 2200 K, with springs that kept the electrode whole and the layers from mixing. r²SCAN took the lowest of 3 such stacks, tried 14 local disturbances on it (none of the last round lowered it by over 0.06 eV), and relaxed its atoms and period. It is one model, and a real interface has many structures.", "method": "Plane-wave PAW DFT, with waves that fade out about a cutoff of 510 eV and end at 561, a shifted 2×2×1 k-mesh and 0.2 eV of Gaussian smearing, extrapolated to none. The meta-GGA r²SCAN and the screened hybrid HSE06 each relaxed all the atoms, and the meta-GGA LAK is a single point on r²SCAN's structures. Each functional's last run had a search for lower electronic states, and a free spin unless a note says otherwise. A hybrid gives the oxide the widest gap of these, and is the least suited to the metal. The learned potential PET-MAD relaxed 14 starts at this site. r²SCAN relaxed 4 of the resulting forms, and then the lowest with its ions moved as for a higher and a lower charge. HSE06 began from r²SCAN's lowest, from any near rival of another charge, and with those moves if a level lay near the Fermi level. Before r²SCAN's lowest form was chosen, another learned potential relaxed 64 distortions of the best so far, which gave no new form to try. The lattice is the clean stack's. Every formation energy includes r²SCAN's step to a 4×4×1 mesh, which is −0.01 eV. The oxide's band edges are its bulk's in the same functional, lined up by the potential at its inner atoms. The cell is neutral, so any charge on the defect comes from the electrodes, whose Fermi level sets it. Every value is for this cell's 9.4 × 10¹³ defects per cm², with no correction to a lone defect. Inside the oxide that density favours smaller charges, lowers a positive defect's levels and raises a negative one's. No value has vibrations or temperature.", "known_errors": "Against 10 measured barriers for electrons, in stacks with stoichiometric interfaces, HSE06 was 1.34 eV off on average (42% of their size), mostly too low. That failed our check, as it did no better between like cases than predicting no change. Against 8 measured barriers for electrons, in stacks with oxidised interfaces, HSE06 was 0.80 eV off on average (25% of their size), mostly too low. That failed our check, as it did no better between like cases than predicting no change. A defect's shift of the barrier had the measured sign in 9 of 9 cases in HSE06, as a median over sites, though 7 of those medians were under 0.1 eV. No formation energy or size of a shift was checked. Where this model's barriers differ from a real gate's, a defect inside the oxide can take another charge there, and its energy differs by about its charge times that. In r²SCAN, doubling the cell's area (at one k-point) lowered the formation energies of charged defects inside the oxide by 0.07 to 0.21 eV in HfO₂ (four cases, averaging 3.5% of their mean size) and by 0.4 to 0.5 eV in SiO₂ (three, 23%). It moved two in amorphous Al₂O₃ by −0.1 and +0.7 eV, the second of which had rebuilt the small cell's glass, and two at an interface by up to 0.06 eV. A harder search, from other random starts, agreed within 0.02 eV in 22 of 23 sampled cases, and lowered one O vacancy in a glass by 1.4 eV (23%). Both used only PET-MAD. Further starts from another learned potential lowered 5 of 50 cases by over 0.1 eV, by a median of 0.4 eV (19%) and up to 4.8, and the method says whether this case had those. No search annealed, so a lower form can still be missed, above all in a glass.", "conventions": "A formation energy exchanges atoms with fcc Al and hcp Hf. A solid element has its r²SCAN structure and no spin, and a hybrid's energy for a metal is a doubtful zero. Edges and peaks count from the Fermi level, and the near atoms' places from the defect, with z rising through the oxide from interface 1 to 2. The barrier runs from the Fermi level to the oxide's conduction edge, and HSE06's is for its own relaxed stack. The bands' shift fades towards a far electrode because the two are shorted. A peak is one in the density of Kohn–Sham states on the oxide's atoms near the defect, between −5 and +2.8 eV, and isn't a charge transition level. An orbital of both spins that lay wholly on those atoms would count as two states. The defect's charge state counts from the clean site, and is inferred from the count of electrons, the spin and the electrode's gain of Bader electrons, where those agree. Other charge states are given if they were found within 0.7 eV in r²SCAN, or 0.35 in HSE06. The electrode's gain is a tenth to four fifths of the charge, since the oxide's polarisation offsets part of it, and its outer layer can take part.", "the_site_in_the_clean_stack_in_r²SCAN": [{"atom": "Hf161", "bonds_angstrom": ["O 2.04", "O 2.05", "O 2.14", "O 2.14", "O 2.16", "O 2.23", "O 2.25"], "bader_charge": 2.73}], "formation_energy_eV": {"HSE06": 2.43, "LAK": 2.27, "r²SCAN": 2.35}, "inferred_charge_state": {"HSE06": "−1", "LAK": "−1", "r²SCAN": "−1"}, "electron_barrier_of_the_clean_interface_eV": {"HSE06": 1.55, "LAK": 1.36, "r²SCAN": 1.21}, "agreement_of_the_functionals": {"formation_energy": "the same sign in all, with a spread of 0.16 eV, or 7% of its mean size"}, "relaxed_structure": {"HSE06": {"bonds_angstrom": {"Al256": {"O153": 1.85, "O164": 1.93, "O177": 1.94, "O175": 2.07, "O149": 2.08, "O145": 2.13}}, "largest_move_of_a_host_atom_angstrom": {"within 5 Å": 0.32, "beyond": 0.1}, "near_atoms_angstrom": {"Al256": [0.0, 0.0, 0.0], "O153": [0.12, -1.55, -1.01], "O164": [-1.55, -0.89, 0.72], "O177": [1.03, -0.75, 1.46], "O175": [-0.94, 1.47, 1.11], "O149": [1.36, 1.01, -1.21], "O145": [-1.22, 0.98, -1.45], "O171": [1.76, 1.77, 1.29], "Hf156": [-1.6, -2.61, -0.36], "Hf180": [-2.42, 0.16, 2.2], "Hf139": [0.22, 2.36, -2.43], "Hf158": [-2.39, 2.41, -0.34], "O140": [-2.53, -1.58, -1.86], "Hf181": [2.79, 0.23, 2.18], "Hf187": [0.25, 2.41, 2.59], "O141": [2.79, -1.58, -1.84], "O173": [-0.24, -3.49, 1.21]}}, "r²SCAN": {"bonds_angstrom": {"Al256": {"O153": 1.85, "O164": 1.93, "O177": 1.94, "O149": 2.07, "O175": 2.07, "O145": 2.1}}, "largest_move_of_a_host_atom_angstrom": {"within 5 Å": 0.32, "beyond": 0.11}}}, "electrons": {"HSE06": {"oxide_edges_nearest_the_defect_in_the_clean_stack_eV": {"valence": -4.07, "conduction": 1.61}, "those_edges_as_the_layer_of_defects_shifts_them_eV": {"valence": -3.72, "conduction": 1.96}, "peaks_that_it_adds_in_that_gap": "none found", "bader_electrons_gained_by_the_electrode": -0.37, "bader_charges": {"Al256": 2.59, "O153": -1.45, "O164": -1.44, "O177": -1.46, "O175": -1.48, "O149": -1.47, "O145": -1.45}, "their_changes_from_the_clean_stack": {"O153": -0.09, "O164": -0.07, "O177": -0.1, "O175": -0.07, "O149": -0.06, "O145": -0.04}, "spin_on_the_near_atoms_muB": 0.0, "shift_of_the_oxide's_bands_eV_by_distance_from_that_interface": {"4 Å": 0.16, "7 Å": 0.3, "11 Å": 0.35, "15 Å": 0.25, "17 Å": 0.14}}, "LAK": {"oxide_edges_nearest_the_defect_in_the_clean_stack_eV": {"valence": -3.39, "conduction": 1.41}, "those_edges_as_the_layer_of_defects_shifts_them_eV": {"valence": -3.06, "conduction": 1.74}, "peaks_that_it_adds_in_that_gap": "none found", "bader_electrons_gained_by_the_electrode": -0.38, "bader_charges": {"Al256": 2.6, "O153": -1.46, "O164": -1.44, "O177": -1.47, "O149": -1.48, "O175": -1.48, "O145": -1.45}, "their_changes_from_the_clean_stack": {"O153": -0.09, "O164": -0.07, "O177": -0.1, "O149": -0.06, "O175": -0.06, "O145": -0.04}, "spin_on_the_near_atoms_muB": 0.0, "shift_of_the_oxide's_bands_eV_by_distance_from_that_interface": {"4 Å": 0.15, "7 Å": 0.29, "11 Å": 0.33, "15 Å": 0.24, "17 Å": 0.13}}, "r²SCAN": {"oxide_edges_nearest_the_defect_in_the_clean_stack_eV": {"valence": -3.32, "conduction": 1.26}, "those_edges_as_the_layer_of_defects_shifts_them_eV": {"valence": -3.0, "conduction": 1.58}, "peaks_that_it_adds_in_that_gap": "none found", "bader_electrons_gained_by_the_electrode": -0.36, "bader_charges": {"Al256": 2.6, "O153": -1.44, "O164": -1.42, "O177": -1.44, "O149": -1.46, "O175": -1.46, "O145": -1.43}, "their_changes_from_the_clean_stack": {"O153": -0.1, "O164": -0.08, "O177": -0.11, "O149": -0.07, "O175": -0.07, "O145": -0.04}, "spin_on_the_near_atoms_muB": 0.0, "shift_of_the_oxide's_bands_eV_by_distance_from_that_interface": {"4 Å": 0.14, "7 Å": 0.28, "11 Å": 0.31, "15 Å": 0.22, "17 Å": 0.12}}}, "run_times": ["search of the defect's forms with the learned potential PET-MAD (255 atoms): 96 s on 16 vCPUs (Intel Xeon).", "relaxation with r²SCAN (255 atoms): 154 s on 16 vCPUs (AMD EPYC).", "single point with r²SCAN, 4 runs (255 atoms): 282 to 1,780 s each on 32 vCPUs (AMD EPYC, Intel Xeon).", "relaxation with r²SCAN, 6 runs (255 atoms): 461 to 1,074 s each on 32 vCPUs (AMD EPYC, Intel Xeon).", "relaxations with a learned potential, and not DFT (255 atoms): 14 s on one shared H100.", "single point with HSE06 (255 atoms): 253 s on one H100.", "relaxation with HSE06, 2 runs (255 atoms): 40 to 65 s each on one H200.", "single point with HSE06, 2 runs (255 atoms): 215 to 256 s each on one H200.", "single point with LAK, 2 runs (255 atoms): 1,455 to 2,180 s each on 32 vCPUs (AMD EPYC)."]}